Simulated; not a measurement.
{"formula": "Cu2HgI3Cl", "space_group": "Cm", "property": "Bader charges", "method": {"name": "r²SCAN+rVV10, with Bader's analysis of the density", "program": "our DFT code", "known_error": "In our tests on over 100 crystals, our DFT code's and VASP's mean charges of an element differed by 0.01 e in the median, and by about 0.3 e at most, in perchlorates, where our DFT code's match a calculation with all the electrons."}, "notes": ["A Bader charge is not an oxidation state: in a salt it's usually smaller, and in an alloy it also counts how the atoms share the space.", "Our own script averages the atoms' charges, and gives any maximum of the density on a bond between two like atoms of a non-metal or metalloid to those atoms.", "The values leave out spin–orbit coupling.", "The remaining notes are on the crystal's structure and ground state.", "r²SCAN binds monovalent Cu in halides too weakly against divalent Cu and the metal, by 0.3 to 0.5 eV for each Cu atom in our tests against measurement. So it makes the real CuCl, CuBr and CuI unstable, and halides with less Cu too stable.", "r²SCAN+rVV10 puts Cu's and Ag's filled d levels too high, so such a compound's gap is typically 1 to 2 eV too narrow, and can close."], "structure": {"cell": {"a": 8.296, "b": 8.268, "c": 6.204, "beta": 94.38}, "sites": [["Cu", "4b", 0, 0.2286, 0], ["Hg", "2a", 0.2786, 0, 0.4936], ["I", "2a", 0.525, 0, 0.2184], ["I", "4b", 0.2334, 0.271, 0.751], ["Cl", "2a", 1.0072, 0, 0.2104]], "relaxed_in": "r²SCAN+rVV10", "starting_structure": "a calculated one from the Open Quantum Materials Database"}, "values": {"mean_charges_e": {"Cu": 0.46, "Hg": 0.48, "I": -0.27, "Cl": -0.61}, "mean_basin_volumes_Å3": {"Cu": 16.1, "Hg": 27.4, "I": 40.7, "Cl": 30.3}}, "ground_state": {"method": "r²SCAN+rVV10", "program": "our DFT code", "energy_above_hull_meV_per_atom": 33, "magnetic_order": "none"}, "run_times": {"this_property": ["Our DFT code, r²SCAN+rVV10 single point with Bader charges (7 atoms, 192 k-points): 66 s on 4 vCPUs (Intel Xeon)."]}}